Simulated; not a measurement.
{"formula": "Cr2AlC", "space_group": "P6_3/mmc", "property": "sound speeds, the Debye temperature, and rough estimates of the thermal conductivity", "method": {"name": "Christoffel's equation for sound, starting from the crystal as relaxed in PBE", "program": "dft", "run_in": "PBE", "by_quantity": ["Debye temperature, longitudinal speed of sound, transverse speed of sound: PBE, from the elastic constants"], "in_general": "The elastic constants, from strained cells in the ground state's own method, give the speeds and the Debye temperature. Cahill's model gives the conductivity of a glass, and Slack's formula a rough one for the crystal, with no scattering calculated and the anharmonicity guessed from Poisson's ratio. In our test on 51 measured crystals, with r²SCAN's elastic constants, Slack's was typically off by a factor of 2.6, either way. The ground state's own program gives the stresses. Our own scripts fit the elastic constants to them, and apply the published formulas."}, "values": {"longitudinal_sound_speed_of_a_polycrystal_in_km/s": 8.13, "shear_sound_speed_of_a_polycrystal_in_km/s": 4.97, "Debye_mean_of_the_sound_speeds_in_km/s": 5.49, "highest_sound_speed_in_any_direction_in_km/s": 8.17, "lowest_sound_speed_in_any_direction_in_km/s": 4.88, "acoustic_impedance_of_a_polycrystal_in_MRayl": 43.2, "Debye_temperature_from_the_elastic_constants_in_K": 732, "least_lattice_thermal_conductivity_at_300_K_by_Cahill's_model_in_W/(m_K)": 1.48, "lattice_thermal_conductivity_at_300_K_by_Slack's_formula_in_W/(m_K)": null}, "structure": {"cell": {"a": 2.847, "c": 12.715}, "sites": [["Cr", "4f", "1/3", "2/3", 0.5844], ["Al", "2c", "1/3", "2/3", 0.25], ["C", "2a", 0, 0, 0]], "relaxed_in": "PBE", "starting_structure": "a calculated one from the Materials Project"}, "notes_on_the_results": {"notes": ["Sound, from the elastic constants by the DFT code's PBE: in a polycrystal 8.13 km/s lengthwise and 4.97 in shear, from a bulk modulus of 176 GPa, a shear modulus of 132 GPa and a density of 5.32 g/cm³. Its acoustic impedance is 43.2 MRayl.", "The three waves' speeds in km/s are 8.09, 5.11 and 4.93 along a; 8.17, 4.93 and 4.93 along c. Over all directions they range from 4.88 to 8.17.", "Debye temperature: 732 K, from a mean speed of 5.49 km/s, which is over the single crystal's directions and weights the slowest waves most.", "Cahill's model gives 1.48 W/(m K) at 300 K for the conductivity that its lattice would have as a glass, which is roughly the least that it could have.", "In PBE it is a metal, whose electrons carry and scatter heat, so Slack's estimate is left out."]}, "run_times": {"this_calculation": ["PBE relaxation in a fixed cell for the elastic constants, 7 runs (16 atoms, 2,016 k-points, spin-polarised): from 1.8 min (3 steps) to 4.7 min (4 steps) on 16 vCPUs, summing to 21 min."]}}